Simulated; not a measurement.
{"formula": "TaNi4Ga", "space_group": "C2/m", "property": "plasma frequency and Fermi velocity", "method": {"name": "r²SCAN", "program": "The DFT code and BoltzTraP2 26.3.1", "known_error": "In our tests on 28 metals, its plasma frequencies missed the measured ones by 13% in the median and were mostly too high, most of all in the magnets Fe and FeSn, at 1.7 and 2.6 times the measured."}, "notes": ["BoltzTraP2 interpolated the bands from 788 irreducible k-points. The sums over the Fermi surface are at 300 K, without spin–orbit coupling. The plasma frequency is Drude's, unscreened. All electrons are taken to have one mean free path λ, which isn't calculated. Correlations that make electrons heavier are left out."], "values": {"plasma_frequency_eV": 3.32, "rms_fermi_velocity_1e5_m_per_s": 3.53, "resistivity_times_mean_free_path_1e-16_ohm_m2": 17.0, "lowest_plasma_frequency_eV": 2.9, "highest_plasma_frequency_eV": 3.87, "resistivity_times_mean_free_path_along_best_axis_1e-16_ohm_m2": 12.1, "resistivity_times_mean_free_path_along_worst_axis_1e-16_ohm_m2": 22.4}, "structure": {"cell": {"a": 4.371, "b": 7.817, "c": 4.371, "beta": 103.8}, "sites": [["Ta", "2a", 0, 0, 0], ["Ni", "4g", 0, 0.3338, 0], ["Ni", "4h", 0, 0.1682, 0.5], ["Ga", "2d", 0, 0.5, 0.5]], "relaxed_in": "r²SCAN", "starting_structure": "a calculated one from the Alexandria database"}, "ground_state": {"method": "r²SCAN", "program": "dft", "energy_above_hull_meV_per_atom": 84, "magnetic_order": "none"}, "notes_on_the_results": {"notes": ["The plasma frequency is 3.87 eV along [10−1], 3.12 along b and 2.90 along [101], with a root mean square of 3.32. On their own k-mesh, these sums have 0.41 states per eV and atom at the Fermi level.", "The resistivity times λ is 12.1 × 10⁻¹⁶ Ω m² along [10−1], 20.5 along b and 22.4 along [101], with a harmonic mean of 17.0."]}, "run_times": {"this_property": ["r²SCAN single point with band energies, 2 runs (6 atoms, 600 k-points): 32 s (bands at 286 k-points) and 32 s (bands at 320 k-points) on 4 vCPUs (Intel Xeon).", "r²SCAN single point with band energies (6 atoms, 600 k-points, bands at 788 k-points): 15 s on 16 vCPUs (Intel Xeon).", "BoltzTraP2, band interpolation and Boltzmann transport, 2 runs (6 atoms): 4 s (4 bands, 286 irreducible k-points) and 5 s (5 bands, 788 irreducible k-points) on 4 vCPUs (AMD EPYC).", "Together these used 8.9 vCPU-minutes."]}}